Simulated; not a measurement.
{"formula": "Sc2TaRu3", "space_group": "Cmmm", "property": "electric field gradients and quadrupole couplings", "method": {"name": "r²SCAN", "program": "dft", "known_error": "In our tests on 74 crystals, 83 quadrupole couplings of various elements lay typically 10% from the measured ones, and within 25% four times in five, though small ones can be far off."}, "notes": ["The gradients are for atoms at rest. Vzz is the tensor's principal value of largest size. A coupling is the size of eQVzz/h, for the isotope's tabulated quadrupole moment Q (Stone, IAEA, INDC(NDS)-0833, 2021). A site's number counts its element's sites in the structure's order.", "Spin–orbit coupling is left out, which can move the gradients at and beside Ta. In our tests it moved some heavy elements' by next to nothing, and Bi's in Bi₂Se₃ by over half."], "caution": "Some of these results are doubtful; see the notes after them.", "structure": {"cell": {"a": 4.519, "b": 13.48, "c": 3.165}, "sites": [["Sc", "4i", 0, 0.3323, 0], ["Ta", "2a", 0, 0, 0], ["Ru", "2c", 0.5, 0, 0.5], ["Ru", "4j", 0, 0.1588, 0.5]], "relaxed_in": "r²SCAN", "starting_structure": "a calculated one from the Alexandria database"}, "values": {"sites": {"Sc": {"Vzz_1e21_V_per_m2": -0.49, "asymmetry": 0.29, "Vzz_axis": "along a", "isotope": "45Sc", "quadrupole_coupling_size_MHz": 2.6, "highest_NQR_line_MHz": 0.551}, "Ta": {"Vzz_1e21_V_per_m2": 6.74, "asymmetry": 0.39, "isotope": "181Ta", "quadrupole_coupling_size_MHz": 516, "highest_NQR_line_MHz": 109}, "Ru1": {"Vzz_1e21_V_per_m2": -2.38, "asymmetry": 0.83, "isotope": "101Ru", "quadrupole_coupling_size_MHz": 26.5, "highest_NQR_line_MHz": 7.19}, "Ru2": {"Vzz_1e21_V_per_m2": -0.9, "asymmetry": 0.68, "isotope": "101Ru", "quadrupole_coupling_size_MHz": 10.1, "highest_NQR_line_MHz": 2.81}}}, "ground_state": {"method": "r²SCAN", "program": "dft", "energy_above_hull_meV_per_atom": 6, "magnetic_order": "none"}, "notes_on_the_results": {"notes": ["At Sc, a coarser mesh of k-points changes the gradient by 12%.", "At Ta, Ru1 and Ru2, a coarser mesh of k-points may change the gradient by up to a quarter, or by 0.04 × 10²¹ V/m² where it is small.", "Where the asymmetry is near 1, Vzz's sign and axis say little.", "The remaining notes are on the crystal's structure and ground state.", "The crystal lies 6 meV per atom above another structure of this formula, one built by analogy with a form of Sc₂VRu₃, in space group Cmmm too but with its atoms arranged differently."]}, "run_times": {"this_property": ["r²SCAN single point with electric field gradients (6 atoms, 3,888 k-points): 24 s on 16 vCPUs (AMD EPYC).", "r²SCAN single point with electric field gradients (6 atoms, 1,920 k-points): 35 s on 4 vCPUs (AMD EPYC).", "Together these used 8.7 vCPU-minutes."]}}